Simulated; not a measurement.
{"formula": "NaZn(SO4)F", "space_group": "C2/c", "property": "surface energy and band edges", "of": {"face": "(1 1 0)", "termination": "O, with NaSO at 1.29 Å beneath it as cut"}, "method": {"name": "r²SCAN on a slab, with HSE06 for the band edges that are marked so", "program": "dft", "known_error": "In our tests on ten faces, ionisation energies were on average 0.4 eV off in HSE06 and 0.8 in r²SCAN, and up to 1.1 and 1.7 too low (MgO), and seven faces' affinities 0.3 and 0.4 eV off on average, and up to 0.9 and 1.2; the surface energy is untested."}, "notes": ["The band edges are the crystal's own, and leave out the face's states in the gap.", "The cut isn't flat, but goes round some atoms.", "The cut breaks 16.1 Na–O (2.41 to 2.45 Å) and 5.4 Zn–O (2.15 Å) bonds per nm², for the two new faces together.", "The slab is bare and stoichiometric. A learned potential (PET-OMat) chose its cut and starting positions, from which r²SCAN relaxed it, with its middle held. A reconstruction may have been missed.", "The remaining notes are on the crystal's structure and ground state.", "The gap in r²SCAN is typically 20 to 30% too narrow, by our tests."], "structure": {"cell": {"a": 6.638, "b": 8.617, "c": 7.083, "beta": 114.08}, "sites": [["Na", "4e", 0, 0.3356, 0.25], ["Zn", "4a", 0, 0, 0], ["S", "4e", 0, 0.6799, 0.25], ["O", "8f", 0.1067, 0.2216, 0.6446], ["O", "8f", 0.1654, 0.4218, 0.9054], ["F", "4e", 0, 0.0852, 0.25]], "relaxed_in": "r²SCAN", "starting_structure": "a calculated one from the Materials Project", "slab": {"atoms": 80, "thickness_A": 24.8, "surface_cell": {"a": 5.44, "b": 7.08, "gamma": 104.4}}}, "values": {"surface_energy_J_per_m2": 0.46, "ionisation_energy_eV": 8.19, "electron_affinity_eV": 2.86, "ionisation_energy_hse06_eV": 9.13, "electron_affinity_hse06_eV": 2.47, "gap_at_face_eV": 4.71, "filled_surface_states_above_valence_top_eV": 0.61, "tensile_surface_stress_averaged_over_directions_N_per_m": 0.8, "outer_atoms_move_out_from_slab_middle_A": {"O": -0.24}}, "ground_state": {"method": "r²SCAN", "program": "dft", "energy_above_hull_meV_per_atom": 0, "magnetic_order": "none"}, "run_times": {"this_property": ["The learned potential PET-OMat, first guess at the structure, which DFT may not use (16 atoms): 13 s on 4 vCPUs (AMD EPYC).", "The learned potential PET-OMat, screening and relaxations of candidate slabs, 4 runs: from 3.7 min (at most 128 atoms, 1 face) to 13 min (at most 128 atoms, 14 faces) on 16 vCPUs (AMD EPYC), summing to 26 min.", "r²SCAN relaxation in a fixed cell, 6 runs (cell with vacuum): from 32 s (64 atoms, 6 k-points, 6 steps) to 77 s (96 atoms, 6 k-points, 9 steps) on 16 vCPUs (Intel Xeon), summing to 5.0 min.", "r²SCAN single point, 9 runs (cell with vacuum): from 10 s (64 atoms, 4 k-points) to 51 s (80 atoms, 12 k-points) on 16 vCPUs, summing to 4.1 min.", "r²SCAN single point, 3 runs (16 atoms): from 14 s (60 k-points) to 18 s (72 k-points) on 4 vCPUs (Intel Xeon), summing to 49 s.", "r²SCAN single point with band energies, 3 runs (cell with vacuum): from 80 s (80 atoms, 12 k-points, bands at 29 k-points) to 86 s (96 atoms, 9 k-points, bands at 16 k-points) on 16 vCPUs (Intel Xeon), summing to 4.1 min.", "r²SCAN single point with band energies, 2 runs (16 atoms, bands at 1 k-point): 10 s (30 k-points) and 12 s (45 k-points) on 4 vCPUs (Intel Xeon).", "HSE06 single point with band energies (16 atoms, 30 k-points, bands at 4 k-points): 17 s on 16 vCPUs (Intel Xeon).", "HSE06 single point, 3 runs (cell with vacuum): from 50 s (64 atoms, 4 k-points) to 1.9 min (48 atoms, 6 k-points) on 16 vCPUs, summing to 4.4 min.", "Together these used 12 vCPU-hours.", "These runs were for 3 cuts of its faces together."]}}